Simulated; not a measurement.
{"formula": "Ca2Pd3Sn", "space_group": "R-3m", "property": "band gap", "method": {"name": "HSE06, without phonons or spin–orbit coupling", "program": "dft", "known_error": "In our tests HSE06 closed several narrow gaps, of up to 0.3 eV, and an optical one of 0.75 eV. A zero can also be false where the real crystal has a lower symmetry."}, "structure": {"cell": {"a": 5.725, "c": 12.854}, "sites": [["Ca", "6c", 0, 0, 0.3725], ["Pd", "9d", 0.5, 0, 0.5], ["Sn", "3a", 0, 0, 0]], "relaxed_in": "r²SCAN", "starting_structure": "a calculated one from the Open Quantum Materials Database"}, "values": {"band_gap_eV": 0.0, "band_gap_with_spin_orbit_eV": null}, "ground_state": {"method": "r²SCAN", "program": "dft", "energy_above_hull_meV_per_atom": 0, "band_gap_eV": 0.0, "band_gap_with_spin_orbit_eV": 0.0, "magnetic_order": "none"}, "notes_on_the_results": {"notes": ["HSE06 with spin–orbit coupling wasn't run, since so plain a metal would have no gap with it either."]}, "run_times": {"this_property": ["HSE06 single point with band energies (6 atoms, 5×5×5 k-mesh, bands at 6 k-points): 60 s on 16 vCPUs (AMD EPYC)."]}}